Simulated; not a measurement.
{"formula": "BaCuB2O5", "space_group": "C2", "property": "relaxed structure and ground state", "method": {"name": "r²SCAN", "program": "dft", "in_general": "The crystal is relaxed with density functional theory in a plane-wave PAW code, using r²SCAN, a meta-GGA functional, with spin. DFT starts from a learned potential's guess (PET-MAD or PET-OMat) where that lies near the starting structure, and from the starting structure too where the guess goes far. A few collinear magnetic orders are tried wherever a moment survives, and the relaxation keeps the starting symmetry unless such an order lowers it. All this is at 0 K, for perfectly ordered crystals, without zero-point energy, spin–orbit coupling, a Hubbard U or long-range dispersion forces."}, "caution": "Some of these results are doubtful; see the notes after them.", "values": {"volume_Å3_per_atom": 13.16, "density_g_per_cm3": 4.24, "formation_energy_eV_per_atom": -2.406, "cohesive_energy_eV_per_atom": 6.02, "band_gap_eV": 1.59, "least_direct_gap_eV": 1.92, "magnetic_order": "ferromagnetic", "net_spin_moment_μB_per_formula_unit": 1.0, "largest_atomic_spin_moment_μB": 0.67}, "structure": {"cell": {"a": 6.47, "b": 9.159, "c": 4.02, "beta": 96.25}, "sites": [["Ba", "2a", 0, 0, 0], ["Cu", "2b", 0, 0.5893, 0.5], ["B", "4c", 0.1795, 0.3043, 0.405], ["O", "2b", 0, 0.2343, 0.5], ["O", "4c", 0.1867, 0.7243, 0.7559], ["O", "4c", 0.2157, 0.4482, 0.4708]], "relaxed_in": "r²SCAN", "starting_structure": "a measured one from the Crystallography Open Database", "before_relaxation": {"space_group": "C2", "cell": {"a": 6.485, "b": 9.165, "c": 3.971, "beta": 96.14}, "sites": [["Ba", "2a", 0, 0, 0], ["Cu", "2b", 0, 0.5898, 0.5], ["B", "4c", 0.1792, 0.3087, 0.4], ["O", "2b", 0, 0.238, 0.5], ["O", "4c", 0.1868, 0.7279, 0.757], ["O", "4c", 0.2137, 0.4529, 0.465]]}}, "measured": ["Measured at an unlisted temperature: a = 6.485 Å, b = 9.165 Å, c = 3.971 Å and β = 96.14° (Smith and Keszler, Journal of Solid State Chemistry, 1997; COD 1510883). The relaxed volume is 0.9% larger. In the measured cell, the relaxed fractional coordinates put every atom within 0.03 Å of its measured place."], "notes_on_the_results": {"notes": ["Relaxed BaCuB₂O₅: space group C2, 9 atoms in the primitive cell, 13.16 Å³ per atom, 4.24 g/cm³", "Neighbours: Ba has 10 O at 2.70 to 3.01 Å. Cu has 4 O (2 at 1.92 and 2 at 1.94 Å) [CuO₄, with angles of 93, 95, 101 and 144°]. B has 3 O (1 at 1.35, 1 at 1.36 and 1 at 1.42 Å). O1 has 2 B at 1.42 Å (126° apart) and 2 Ba at 2.94 Å. O2 has 1 B at 1.35 Å, 1 Cu at 1.94 Å (B–O–Cu 119°) and 2 Ba at 2.98 and 3.01 Å. O3 has 1 B at 1.36 Å, 1 Cu at 1.92 Å (B–O–Cu 124°) and 2 Ba at 2.70 and 2.82 Å. The shortest Ba–B distance is 3.30 Å and Ba–Cu 3.71 Å.", "Formation energy: −2.406 eV per atom, from bcc Ba (space group Im-3m), fcc Cu (space group Fm-3m), α-rhombohedral B (space group R-3m) and O₂ molecules.", "Magnetism: undecided, since the lowest states are too close to rank with confidence. One has opposed spins and no net moment, and the results here are for another, which is ferromagnetic, with a net moment of 1.00 μB per formula unit (μ₀M = 0.098 T). The moments within atomic spheres, whose radii are about 0.4 of each atom's shortest bond and so grow with it, are Cu 0.67, O2 0.05, O3 0.07 μB.", "No state is clearly lower than this one, of those found from nine collinear starts. On the structure relaxed from parallel spins, rougher runs with fewer k-points give the states these energies in meV per Cu, by the share of Cu–Cu pairs that are opposed: all at 4.02 Å, none at 5.61 Å and all at 6.69 Å, −0.3; parallel, 0; all at 4.02 Å, half at 5.61 Å and half at 6.69 Å, +0.9; half at 4.02 Å, half at 5.61 Å and none at 6.69 Å, +0.9. With the full k-points, and relaxed only where that promised a gain, the best other state lies 0.3 meV per Cu lower. That is within these runs' error, and here parallel spins are shown. The gap depends on the order: in r²SCAN and on the same k-points, the other state, with opposed spins and no net moment, has a gap that is 0.06 eV wider. The list leaves out further states, from +1.1 up.", "Band gap (r²SCAN): 1.59 eV, from the top of the valence bands at the zone-boundary point k = (0, 1, 0) in the majority spin to the bottom of the conduction bands at a point near k = (0.26, 0, 0.11) in the other. The least direct gap within one spin is 1.92 eV, at Γ. Here k is in the reciprocal axes of the conventional cell."]}, "run_times": {"this_calculation": ["r²SCAN single point, 9 runs: from 6 s (9 atoms, 54 k-points, light settings) to 49 s (18 atoms, 32 k-points, spin-polarised, light settings) on 4 vCPUs (Intel Xeon), summing to 3.9 min.", "r²SCAN single point, 5 runs (spin-polarised): from 11 s (36 atoms, 16 k-points, light settings) to 16 s (9 atoms, 324 k-points) on 16 vCPUs (AMD EPYC), summing to 71 s.", "r²SCAN relaxation (9 atoms, 80 k-points, spin-polarised, 6 steps): 19 s on 16 vCPUs (AMD EPYC).", "r²SCAN single point with band energies, 3 runs (9 atoms, 320 k-points, spin-polarised): from 17 s (bands at 31 k-points) to 35 s (bands at 173 k-points) on 16 vCPUs, summing to 72 s.", "Together these used 59 vCPU-minutes."]}}